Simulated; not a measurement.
{"title": "Oxidant's insertion, on hydroxylated bixbyite In₂O₃(111), with 3.4 bridging OH per nm²: first InMe₃ binds at O–H and loses Me as CH₄; and in this step N₂O puts one oxygen into the grafted atom's bond to Me", "sort": "oxidant's insertion", "process": "Steps of this sort occur in a co-reactant's half-cycle of atomic layer deposition. These molecules and this surface are one of many combinations that were calculated for comparison, and need not be a working process.", "equation": "O–InMe₂* + N₂O → O–InMe(OMe)* + N₂", "notation": "A star marks what is bound to the surface. The atoms before a grafted atom count the surface's hydrogens that its ligands have taken, and it may be bonded to more. Me is methyl.", "surface": "hydroxylated bixbyite In₂O₃(111), with 3.4 bridging OH per nm², carrying the product of O–H* + InMe₃ → O–InMe₂* + CH₄. Its In atom is bonded to one O and one OH of the face's own", "molecules": ["InMe₃, trimethylindium (TMIn)", "N₂O, nitrous oxide"], "series": [{"series": "on several surfaces: first InMe₃ binds at X–H and loses Me as CH₄; and in this step N₂O puts one oxygen into the grafted atom's bond to Me", "what_changes": "the surface", "here": "hydroxylated bixbyite In₂O₃(111), with 3.4 bridging OH per nm²"}, {"series": "on hydroxylated bixbyite In₂O₃(111), with 3.4 bridging OH per nm²: first InMe₃ binds at O–H and loses Me as CH₄; and in this step a molecule puts one oxygen into the grafted atom's bond to Me", "what_changes": "the molecule", "here": "N₂O"}], "method": {"slab": "The slab was cut from the bulk crystal, with 3 trilayers, of which the lowest is held. Water was split on it, at places that were sought with the learned potential PET-MAD and ranked in r²SCAN+rVV10. Its back has the same ending, which is held too. The cell has r²SCAN+rVV10's own lattice constants. For this record DFT relaxed all but the 49 held atoms of the slab's 146 (In₄₉C₂H₁₇O₇₈), in a periodic cell of 14.32 by 14.32 Å at 120° (1.78 nm²) that is 27.5 Å high. Any DFT that went into making the slab beforehand, as for its lattice constants, was done in our DFT code, another plane-wave PAW code.", "dft": "Plane-wave PAW DFT in VASP 6.6.1, with a cutoff of 500 eV, the Γ point alone, Gaussian smearing of 0.01 eV and a dipole correction. Each gas is one molecule in a box, at the same cutoff. The PAW datasets are VASP's C_GW_new, H_GW, In_d, N_GW_new and O_GW_new, whose projectors are applied in real space on slabs. Structures were converged on r²SCAN+rVV10's own forces, to 0.03 eV/Å unless a doubt says otherwise, by our optimiser, in which a learned potential only chooses the next point. Each energy is then a single point from a fresh start, with its total moment held at a whole number. Where a closed shell on a slab had orbitals that polarise easily, or a narrow gap, a start with opposed moments was tried too, and a triplet if that won, if the gap was narrow or, in r²SCAN+rVV10, if one atom had filled and empty levels close together. A molecule with a small gap was tried at other total moments. Other methods began from r²SCAN+rVV10's moments, and on a slab kept an open shell's total. The lowest state is given, and that search can miss a lower one. The values in HSE06-D3(BJ), rev-vdW-DF2 and RPBE are such single points on r²SCAN+rVV10's structures, and not those methods' own minima or saddles. RPBE has no dispersion term, so can put a state that dispersion binds, as it does a large adsorbed molecule, far too high. Short launches in RPBE start each run, seed its spins, and print the charges of r²SCAN+rVV10's orbitals, which they then hold still. Their energies and forces, of which VASP can warn, aren't used.", "search": "Paths were searched with the potential PET-MAD (PET-MAD-S 1.6, learned from r²SCAN without spin), with D3(BJ) added. From 2 choices of reacting atoms it relaxed 224 poses with the bonds half made, tried to climb from 32 of them to saddles, and drove the bonds from 20 other starts, and found 17 paths, repeats included. A second learned potential made 182 further searches for saddles and relaxed 200 poses of the adsorbed gas. The path that is given began as the second potential's proposal. 6 of the lowest paths were then tried in DFT. The record gives one that runs downhill from the gas if there is one, and otherwise the lowest, preferring those without side reactions. Each saddle has a negative curvature in DFT, and was followed down on both sides. A lower path, or another reaction altogether, may exist. Any barrier between the gas and the path's start wasn't searched for in DFT.", "zero_point_terms": "They are harmonic, from the vibrations of 15 atoms at and around the reacting bonds, with all the others held. Each is for r²SCAN+rVV10's own states, and needn't suit a method whose value is between others. DFT's are from central differences of 0.03 Å, which soften the turning of an X–H, so that a free H₂'s or HF's reads up to about 200i cm⁻¹. "}, "known_errors": ["This sort of step hasn't been checked against measurements. Where 17 of our saddles' energies from the gas were set against experiments, mostly for small molecules on silicon and metals, r²SCAN+rVV10 was off by 0.38 eV on average (70% of their mean size), and too low in 16. On the same structures the error was 0.30 eV (55%) in rev-vdW-DF2, 0.28 eV (51%) in RPBE. These checks, and any counts of repeated searches, are from calculations in our DFT code, another code. On our DFT code's structures for 81 cases, VASP's barriers and energies differed from that code's by a mean 0.016 eV in r²SCAN+rVV10 (1.4% of their mean size), by 0.009 eV or less in HSE06-D3(BJ) and RPBE (under 1%), and by 0.031 eV in rev-vdW-DF2 (3%). In the 38 quickest of 64 cases that were repeated whole, r²SCAN+rVV10's values differed by a median 0.013 eV (1%). But three of those searches ended with another path or site, and had values up to fourfold, or 1.5 eV, apart.", "In 97 random steps of this kind, searched with one potential, a second search with twice the tries found a path more than 0.1 eV lower, or one with no barrier, in 16, where barriers averaged 0.9 eV. Three slower ones hadn't ended, and neither search can find a mechanism that wasn't among its routes.", "In our DFT code, a finer k-mesh moved barriers and reaction energies by under 0.01 eV on average (under 1%), and by 0.17 eV at most.", "Energies are electronic ones, extrapolated to no smearing, with no zero-point, thermal or entropy terms and no spin–orbit coupling. They hold for this slab and coverage, and the slab's size wasn't varied for this case."], "reacting_bonds": {"site_and_mechanism": "with the oxygen entering the bond", "bonds_to_form": ["In138–O149", "C139–O149"], "bonds_to_break": ["In138–C139", "O149–N148"]}, "outcome": "One saddle was found on the path.", "values": [{"quantity": "barrier", "definition": "The energy of the saddle less that of the adsorbed complex. The path itself starts 0.05 eV above the latter, and no barrier between those two was calculated.", "eV": {"r²SCAN+rVV10": 2.12, "HSE06-D3(BJ)": 2.43, "rev-vdW-DF2": 1.88, "RPBE": 1.82}, "agreement": "The slab's 3 methods with dispersion span 0.55 eV, or 26% of r²SCAN+rVV10's value.", "zero_point_term_to_add_eV": {"r²SCAN+rVV10": -0.11}}, {"quantity": "saddle's energy from the gas", "definition": "The energy of the saddle less that of the reactants apart. It's negative where the saddle lies below the gas's level.", "eV": {"r²SCAN+rVV10": 1.7, "HSE06-D3(BJ)": 2.07, "rev-vdW-DF2": 1.6, "RPBE": 2.06}, "agreement": "The slab's 3 methods with dispersion agree on the sign, and span 0.47 eV, or 28% of r²SCAN+rVV10's value. RPBE, without dispersion, has the same sign as r²SCAN+rVV10.", "zero_point_term_to_add_eV": {"r²SCAN+rVV10": -0.08}}, {"quantity": "reverse barrier", "definition": "The energy of the saddle less that of the path's end.", "eV": {"r²SCAN+rVV10": 4.44, "HSE06-D3(BJ)": 4.88, "rev-vdW-DF2": 4.16, "RPBE": 4.22}, "agreement": "The slab's 3 methods with dispersion span 0.72 eV, or 16% of r²SCAN+rVV10's value.", "zero_point_term_to_add_eV": {"r²SCAN+rVV10": -0.1}}, {"quantity": "largest rise", "definition": "Each method's own largest rise from one state to a later one, between the reactants and the products, among the states that it calculated. In r²SCAN+rVV10 it's from the adsorbed complex to the saddle.", "eV": {"r²SCAN+rVV10": 2.12, "HSE06-D3(BJ)": 2.43, "rev-vdW-DF2": 1.88, "RPBE": 2.06}, "agreement": "The slab's 3 methods with dispersion span 0.55 eV, or 26% of r²SCAN+rVV10's value.", "zero_point_term_to_add_eV": {"r²SCAN+rVV10": -0.11}}, {"quantity": "adsorption energy", "definition": "The energy of the adsorbed complex less that of the reactants apart. It's negative where the gas binds, before it reacts. Only places near the reacting sites were searched.", "eV": {"r²SCAN+rVV10": -0.42, "HSE06-D3(BJ)": -0.36, "rev-vdW-DF2": -0.28, "RPBE": 0.24}, "agreement": "The slab's 3 methods with dispersion agree on the sign, and span 0.14 eV, or 33% of r²SCAN+rVV10's value. RPBE, without dispersion, has the opposite sign to r²SCAN+rVV10.", "zero_point_term_to_add_eV": {"r²SCAN+rVV10": 0.03}}, {"quantity": "reaction energy", "definition": "The energy of the products apart less that of the reactants apart. It's negative where the step releases energy. The surface after was relaxed from this path's end, and may not be in its lowest form.", "eV": {"r²SCAN+rVV10": -2.58, "HSE06-D3(BJ)": -2.65, "rev-vdW-DF2": -2.45, "RPBE": -2.27}, "agreement": "The slab's 3 methods with dispersion agree on the sign, and span 0.20 eV, or 8% of r²SCAN+rVV10's value. RPBE, without dispersion, has the same sign as r²SCAN+rVV10.", "zero_point_term_to_add_eV": {"r²SCAN+rVV10": 0.0}}, {"quantity": "reaction energy before anything leaves", "definition": "The energy of the path's end less that of the reactants apart.", "eV": {"r²SCAN+rVV10": -2.74, "HSE06-D3(BJ)": -2.81, "rev-vdW-DF2": -2.57, "RPBE": -2.15}, "agreement": "The slab's 3 methods with dispersion agree on the sign, and span 0.24 eV, or 9% of r²SCAN+rVV10's value. RPBE, without dispersion, has the same sign as r²SCAN+rVV10.", "zero_point_term_to_add_eV": {"r²SCAN+rVV10": 0.02}}, {"quantity": "desorption energy of what leaves", "definition": "The energy of the products apart less that of the path's end. It includes the surface's relaxation afterwards, and no barrier to it was searched for.", "eV": {"r²SCAN+rVV10": 0.16, "HSE06-D3(BJ)": 0.16, "rev-vdW-DF2": 0.12, "RPBE": -0.11}, "agreement": "The slab's 3 methods with dispersion agree on the sign, and span 0.04 eV, or 25% of r²SCAN+rVV10's value. RPBE, without dispersion, has the opposite sign to r²SCAN+rVV10.", "zero_point_term_to_add_eV": {"r²SCAN+rVV10": -0.03}}], "rate_constants": {"about": "log₁₀ of rates in s⁻¹ over one saddle at one site, by harmonic transition-state theory. Each takes its method's energies, and r²SCAN+rVV10's quantum vibrations of the atoms that the zero-point terms cover, with those under 50 cm⁻¹ raised to that. The spread is that of the methods with dispersion. It isn't the whole error, since tunnelling, other paths, anharmonic motion and the other atoms' entropy are left out. None is given where a barrier is too low for the theory, or from a molecule that the method binds by under 3kT. They haven't been checked against measurements, and aren't rates of growth or etching.", "tables": [{"of": "From the gas over the saddle. It's for a free site and an ideal gas at 1 Torr, and holds while adsorbed molecules mostly desorb again. None is given where they would mostly fill the site.", "rates": [{"celsius": 100, "log10_per_second": {"r²SCAN+rVV10": -19.4, "HSE06-D3(BJ)": -24.4, "rev-vdW-DF2": -18.0, "RPBE": -24.3}, "spread_in_decades": 6.4}, {"celsius": 200, "log10_per_second": {"r²SCAN+rVV10": -14.6, "HSE06-D3(BJ)": -18.5, "rev-vdW-DF2": -13.5, "RPBE": -18.5}, "spread_in_decades": 5.0}, {"celsius": 300, "log10_per_second": {"r²SCAN+rVV10": -11.5, "HSE06-D3(BJ)": -14.7, "rev-vdW-DF2": -10.5, "RPBE": -14.6}, "spread_in_decades": 4.2}, {"celsius": 400, "log10_per_second": {"r²SCAN+rVV10": -9.2, "HSE06-D3(BJ)": -12.0, "rev-vdW-DF2": -8.4, "RPBE": -11.9}, "spread_in_decades": 3.6}]}, {"of": "From the adsorbed complex over the saddle. The molecule can desorb instead, so this doesn't rank gases by how readily they react.", "rates": [{"celsius": 100, "log10_per_second": {"r²SCAN+rVV10": -14.3, "HSE06-D3(BJ)": -18.5, "rev-vdW-DF2": -11.1, "RPBE": null}, "spread_in_decades": 7.4}, {"celsius": 200, "log10_per_second": {"r²SCAN+rVV10": -8.5, "HSE06-D3(BJ)": -11.8, "rev-vdW-DF2": -5.9, "RPBE": null}, "spread_in_decades": 5.9}, {"celsius": 300, "log10_per_second": {"r²SCAN+rVV10": -4.7, "HSE06-D3(BJ)": -7.4, "rev-vdW-DF2": -2.5, "RPBE": null}, "spread_in_decades": 4.9}, {"celsius": 400, "log10_per_second": {"r²SCAN+rVV10": -2.0, "HSE06-D3(BJ)": -4.3, "rev-vdW-DF2": -0.2, "RPBE": null}, "spread_in_decades": 4.1}]}, {"of": "Backwards from the path's end over the saddle. The molecule can desorb instead, so this doesn't rank gases by how readily they react.", "rates": [{"celsius": 100, "log10_per_second": {"r²SCAN+rVV10": -47.3, "HSE06-D3(BJ)": -53.2, "rev-vdW-DF2": null, "RPBE": null}}, {"celsius": 200, "log10_per_second": {"r²SCAN+rVV10": -34.9, "HSE06-D3(BJ)": -39.5, "rev-vdW-DF2": null, "RPBE": null}}]}]}, "notes": ["A separate search over sites and conformers found no product of this equation alone that lies more than 0.05 eV below this path's.", "HSE06-D3(BJ)'s exact exchange is on VASP's coarser grid (PRECFOCK = Fast). "], "states": {"about": "All of these are r²SCAN+rVV10's, unless a key names another method. An atom's number is its place in the cell, and a bonded neighbour is any atom within about 1.3 times the sum of the covalent radii, which at a saddle can be a mere contact. Energies count from the surface before the step, with any arriving gas far away. An imaginary wavenumber is from DFT's curvature along a direction that the optimiser's model gave, so its size is roughly a lower limit. Stiff vibrations are the harmonic ones above 1300 cm⁻¹, of the atoms around the reacting bonds alone. A slab's gap and edges are those of the whole thin slab at its k-points, surface states and underside included, so they aren't the material's own. Where a molecule has no bound empty level, its LUMO is a state of its box. The dipole is the whole cell's, and is positive where its positive end is on top. Bader's charges are from VASP's smooth valence density, in basins that critic2 found, and in tests lay up to 0.23 e from those of our DFT code (about 6% of Si's, and 10% of H's). Bader's charges are left out where their basins were doubtful, and on a slab with covalent bonds between like atoms, where their signs can mislead. Hirshfeld's are on another scale, and are usually several times smaller. ", "in_order": [{"state": "the surface before the step", "is": "a minimum", "lengths_Å": {"In138–C139": 2.17}, "bonded_neighbours_Å": {"In138": "C143 2.15, C139 2.17, O128 2.15, O130 2.21", "C139": "H142 1.09, H140 1.10, H141 1.10, In138 2.17"}, "bader_charges_e": {"In138": 1.4, "C139": -0.36}, "hirshfeld_charges_e": {"In138": 0.52, "C139": -0.24}, "gap_eV": {"r²SCAN+rVV10": 1.7, "HSE06-D3(BJ)": 2.62}, "band_edges_from_the_vacuum_eV": {"r²SCAN+rVV10": {"highest_filled": -5.96, "lowest_empty": -4.26}, "HSE06-D3(BJ)": {"highest_filled": -6.62, "lowest_empty": -3.99}}, "dipole_e_Å": -0.26}, {"state": "the arriving gas", "is": "a molecule of N₂O", "lengths_Å": {"O149–N148": 1.18}, "stiff_vibrations_per_cm": [1355, 2382], "bonded_neighbours_Å": {"N148": "N147 1.13, O149 1.18", "O149": "N148 1.18"}, "bader_charges_e": {"N148": 0.11, "O149": -0.4}, "hirshfeld_charges_e": {"N148": 0.21, "O149": -0.12}, "homo_lumo_gap_eV": {"r²SCAN+rVV10": 7.38, "HSE06-D3(BJ)": 8.59}}, {"state": "the adsorbed complex", "is": "a minimum off the path, the lowest that was found with the gas whole, which may lie at another site", "energy_eV": -0.42, "lengths_Å": {"O149–N148": 1.19, "O149–In104": 2.7, "N147–In109": 3.31}, "bonded_neighbours_Å": {"In104": "O119 2.10, O99 2.10, O101 2.19, O96 2.20, O80 2.20", "In109": "O118 2.10, O95 2.13, O84 2.14, O122 2.17, O99 2.27", "N147": "N148 1.13", "N148": "N147 1.13, O149 1.19", "O149": "N148 1.19"}, "bader_charges_e": {"In104": 1.9, "In109": 1.88, "N147": 0.31, "N148": 0.12, "O149": -0.45, "sum over the atoms from the gas": -0.02}, "hirshfeld_charges_e": {"In104": 0.56, "In109": 0.58, "N147": -0.04, "N148": 0.22, "O149": -0.06}, "gap_eV": {"r²SCAN+rVV10": 1.7, "HSE06-D3(BJ)": 2.66}, "dipole_e_Å": -0.2}, {"state": "the path's start", "is": "a minimum", "energy_eV": -0.37, "lengths_Å": {"In138–O149": 3.45, "C139–O149": 4.23, "In138–C139": 2.17, "O149–N148": 1.19}}, {"state": "the saddle", "is": "a saddle", "energy_eV": 1.7, "lengths_Å": {"In138–O149": 2.26, "C139–O149": 2.27, "In138–C139": 2.38, "O149–N148": 1.49}, "angles_deg": {"C139–In138–O149": 58, "N148–O149–In138": 121, "In138–C139–O149": 58, "N148–O149–C139": 157}, "imaginary_wavenumber_per_cm": 720, "bonded_neighbours_Å": {"In138": "O128 2.11, O130 2.21, O149 2.26, C143 2.14, C139 2.38", "C139": "H141 1.08, H140 1.09, H142 1.09, In138 2.38", "N148": "N147 1.13, O149 1.49", "O149": "N148 1.49, In138 2.26"}, "bader_charges_e": {"In138": 1.54, "C139": -0.3, "N148": 0.02, "O149": -0.56}, "hirshfeld_charges_e": {"In138": 0.53, "C139": -0.16, "N148": 0.1, "O149": -0.17}, "gap_eV": {"r²SCAN+rVV10": 1.71, "HSE06-D3(BJ)": 2.48}, "dipole_e_Å": -0.35}, {"state": "the path's end", "is": "a minimum", "energy_eV": -2.74, "lengths_Å": {"In138–O149": 2.08, "C139–O149": 1.42, "In138–C139": 3.02, "O149–N148": 4.25}, "bonded_neighbours_Å": {"In138": "O149 2.08, O128 2.08, O130 2.16, C143 2.14", "C139": "H141 1.10, H142 1.10, H140 1.10, O149 1.42", "N148": "N147 1.10", "O149": "C139 1.42, In138 2.08"}, "bader_charges_e": {"In138": 1.61, "C139": 0.49, "N148": -0.06, "O149": -1.2}, "hirshfeld_charges_e": {"In138": 0.59, "C139": -0.05, "N148": 0.04, "O149": -0.28}, "gap_eV": {"r²SCAN+rVV10": 1.72, "HSE06-D3(BJ)": 2.68}, "dipole_e_Å": -0.21}, {"state": "the surface after the step", "is": "a minimum", "lengths_Å": {"In138–O149": 2.08, "C139–O149": 1.42, "In138–C139": 3.03}, "bonded_neighbours_Å": {"In138": "O149 2.08, O128 2.08, O130 2.15, C143 2.13", "C139": "H141 1.10, H142 1.10, H140 1.10, O149 1.42", "O149": "C139 1.42, In138 2.08"}, "bader_charges_e": {"In138": 1.6, "C139": 0.62, "O149": -1.21}, "hirshfeld_charges_e": {"In138": 0.6, "C139": -0.05, "O149": -0.28}, "gap_eV": {"r²SCAN+rVV10": 1.71, "HSE06-D3(BJ)": 2.67}, "band_edges_from_the_vacuum_eV": {"r²SCAN+rVV10": {"highest_filled": -5.94, "lowest_empty": -4.23}, "HSE06-D3(BJ)": {"highest_filled": -6.64, "lowest_empty": -3.97}}, "dipole_e_Å": -0.23}, {"state": "the leaving gas", "is": "a molecule of N₂", "stiff_vibrations_per_cm": [2477], "bonded_neighbours_Å": {"N148": "N147 1.10"}, "hirshfeld_charges_e": {"N148": 0.0}, "homo_lumo_gap_eV": {"r²SCAN+rVV10": 9.08, "HSE06-D3(BJ)": 10.75}}]}, "structures": {"about": "Positions in Å of the reacting groups and the atoms that hold them, with the vacuum along +z. The slab is periodic in its plane, so two bonded atoms may be printed a cell apart. The minima and saddles are r²SCAN+rVV10's.", "the path's start": "O128 5.54 11.37 15.34; O130 2.99 12.02 16.40; In138 4.85 11.31 17.38; C139 5.65 13.15 18.20; H140 5.30 13.98 17.58; H141 6.75 13.13 18.21; H142 5.32 13.33 19.23; C143 4.42 9.29 17.97; N147 7.42 7.25 17.91; N148 7.59 8.35 17.80; O149 7.78 9.52 17.70", "the saddle": "O128 5.54 11.41 15.33; O130 3.01 11.94 16.37; In138 4.95 11.52 17.36; C139 4.81 13.78 18.09; H140 4.47 14.21 17.15; H141 5.53 14.40 18.61; H142 4.00 13.50 18.77; C143 4.89 9.64 18.38; N147 8.43 11.36 19.18; N148 8.04 12.03 18.36; O149 6.80 12.71 17.90", "the path's end": "O128 5.57 11.36 15.33; O130 3.16 12.26 16.51; In138 5.05 11.61 17.33; C139 5.44 14.47 18.26; H140 4.62 14.91 17.67; H141 6.17 15.26 18.47; H142 5.02 14.14 19.23; C143 4.85 10.06 18.78; N147 8.21 8.62 18.30; N148 8.04 9.66 17.99; O149 6.08 13.41 17.57"}, "run_times": ["search for the lowest product with the learned potential PET-MAD and D3(BJ), 2 runs (149 to 151 atoms): 624 to 956 s each on 16 vCPUs (AMD EPYC).", "first guesses at the step's saddles with the learned potential PET-MAD and D3(BJ), 2 runs (149 to 151 atoms): 623 to 821 s each on 16 vCPUs (AMD EPYC).", "relaxations with a learned potential, and not DFT, 3 runs (146 to 149 atoms): 39 to 65 s each on one shared H100.", "checks of the proposed structures with the learned potential PET-MAD and D3(BJ), 3 runs (149 to 151 atoms): 94 to 262 s each on 8 vCPUs (AMD EPYC, Intel Xeon).", "r²SCAN+rVV10 relaxation in VASP, with the learned potential PET-MAD choosing the steps, 17 runs (138 to 149 atoms): 817 to 7,759 s each on 32 vCPUs (AMD EPYC, Intel Xeon).", "r²SCAN+rVV10 single point in VASP, after a rough start in RPBE, 20 runs (138 to 149 atoms): 515 to 2,991 s each on 32 vCPUs (AMD EPYC, Intel Xeon).", "r²SCAN+rVV10 relaxation of a molecule in VASP, with the learned potential PET-MAD choosing the steps, 3 runs (2 to 13 atoms): 86 to 1,842 s each on 8 vCPUs (AMD EPYC, Intel Xeon).", "r²SCAN+rVV10 single point of a molecule in VASP, after a rough start in RPBE, 3 runs (2 to 13 atoms): 96 to 201 s each on 8 vCPUs (AMD EPYC).", "search for the step's paths with the learned potential PET-MAD and D3(BJ) (149 atoms): 6,252 s on 16 vCPUs (AMD EPYC).", "searches for saddles and their ends with a learned potential, and not DFT, 3 runs (149 atoms): 23 to 123 s each on one shared H100.", "turning groups about their bonds, with no energies: 4 s on 4 vCPUs (AMD EPYC).", "r²SCAN+rVV10 search for saddles and their ends in VASP, with the learned potential PET-MAD choosing the steps (149 atoms): 37,713 s on 32 vCPUs (AMD EPYC).", "rev-vdW-DF2 single point of a molecule in VASP, after a rough start in RPBE, 2 runs (2 to 3 atoms): 31 to 33 s each on 8 vCPUs (AMD EPYC, Intel Xeon).", "RPBE single point of a molecule in VASP, after a rough start in RPBE, 2 runs (2 to 3 atoms): 14 to 21 s each on 8 vCPUs (Intel Xeon).", "HSE06-D3(BJ) single point of a molecule in VASP, after a rough start in RPBE, 2 runs (2 to 3 atoms): 24 to 31 s each on 8 vCPUs (AMD EPYC, Intel Xeon).", "rev-vdW-DF2 single point in VASP, after a rough start in RPBE, 5 runs (146 to 149 atoms): 543 to 1,798 s each on 16 vCPUs (AMD EPYC, Intel Xeon).", "RPBE single point in VASP, after a rough start in RPBE, 5 runs (146 to 149 atoms): 553 to 1,262 s each on 16 vCPUs (AMD EPYC).", "HSE06-D3(BJ) single point in VASP, after a rough start in RPBE, 5 runs (146 to 149 atoms): 1,908 to 31,895 s each on 32 vCPUs (AMD EPYC, Intel Xeon).", "r²SCAN+rVV10 force constants by finite differences in VASP, 5 runs (146 to 149 atoms): 10,959 to 23,931 s each on 32 vCPUs (AMD EPYC, Intel Xeon).", "r²SCAN+rVV10 force constants by finite differences in VASP, 2 runs (2 to 3 atoms): 227 to 437 s each on 8 vCPUs (Intel Xeon)."]}